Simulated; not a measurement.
{"formula": "Ba5RhIn", "space_group": "C2/c", "property": "Bader charges", "method": {"name": "r²SCAN, with Bader's analysis of the density", "program": "our DFT code", "known_error": "In our tests on over 100 crystals, our DFT code's and VASP's mean charges of an element differed by 0.01 e in the median, and by about 0.3 e at most, in perchlorates, where our DFT code's match a calculation with all the electrons."}, "notes": ["Sites are numbered by element in the order of the structure's list, and are given only where an element's atoms differ by 0.05 e or more.", "A Bader charge is not an oxidation state: in a salt it's usually smaller, and in an alloy it also counts how the atoms share the space.", "Our own script averages the atoms' charges, and gives any maximum of the density on a bond between two like atoms of a non-metal or metalloid to those atoms.", "The remaining notes are on the crystal's structure and ground state.", "r²SCAN can give a metal moments that are too large, or that the real one lacks, and can choose the wrong order."], "caution": "Some of these results are doubtful; see the notes after them.", "structure": {"cell": {"a": 9.674, "b": 13.447, "c": 10.798, "beta": 105.95}, "sites": [["Ba", "4e", 0, 0.1002, 0.25], ["Ba", "8f", 0.1283, 0.1908, 0.6177], ["Ba", "8f", 0.1831, 0.4299, 0.9687], ["Rh", "4a", 0, 0, 0], ["In", "4e", 0, 0.3722, 0.25]], "relaxed_in": "r²SCAN", "starting_structure": "a calculated one from the Alexandria database"}, "values": {"mean_charges_e": null}, "ground_state": {"method": "r²SCAN", "program": "our DFT code", "energy_above_hull_meV_per_atom": 51, "magnetic_order": "antiferromagnetic"}, "notes_on_the_results": {"notes": ["A run for this analysis departs from the ground state's: a moment differs by 0.24 μB. So one of the two isn't converged, or they are in different states. For that reason its figures, which follow, don't count as the crystal's values.", "Bader charges, in e, as each element's mean: Ba +0.80, Rh −1.92 and In −2.07.", "Where an element's atoms differ, their charges by site are: Ba1 +0.89, Ba2 +0.66 and Ba3 +0.89.", "The atoms' regions have mean volumes, in Å³, of: Ba 43.9, Rh 42.8 and In 75.4."]}, "run_times": {"this_property": ["Our DFT code, r²SCAN single point with Bader charges, 2 runs (28 atoms, 72 k-points, spin-polarised): 7.0 to 12 min each on 16 vCPUs."]}}